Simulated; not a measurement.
{"formula": "CoPtF6", "space_group": "P-31c", "property": "lattice thermal conductivity", "of": {"temperature_K": 300}, "method": {"name": "the phonons' Boltzmann equation with three-phonon, four-phonon and isotope scattering but none by spins, and wave-like tunnelling between branches, on forces from r²SCAN+U", "program": "The DFT code, phono3py 4.13 and FourPhonon 1.3, with our own scripts for the force constants", "known_error": "In our test of r²SCAN near 300 K on 44 crystals that are bonded in three dimensions, it lay typically 13% above single crystals' measured values and 50% above polycrystals', and one in ten was off by a factor of 2. None of those was a metal or a magnet, or held hydrogen."}, "notes": ["The crystal is taken as perfectly ordered, and any mixing of its elements on one kind of site, as in a solid solution, would usually lower the conductivity, and greatly if their masses differ widely.", "The conductivity is a mean over directions, for the perfect lattice as it is at 0 K, whether or not that survives to this temperature.", "The force constants were fitted to the forces in 84 randomly displaced supercells, with Born charges found by perturbation theory with PBEsol+U, on the crystal as relaxed in that, with a U of 3.32 eV on Co.", "The forces are those of the ferromagnetic state that was calculated, at 0 K. Heat that the spins carry is left out, and so is their scattering of phonons. That scattering would lower the lattice's part, above all where the spins are disordered. In our test at 300 K, MnF₂, MnO and MnTe, and NiO and Fe₂O₃ with a U, came out at 0.7 to 1.4 times their measured conductivities, but Cr₂O₃ at 3.4 times.", "The strongest bonds set the cubic forces' share, which says little of a loosely held atom.", "The carriers' medians are weighted by the heat that each mode carries, and that of the free path needn't be the product of the other two. These medians follow whichever modes still carry the heat, so more scattering can raise them.", "Branches are counted from the lowest at each wavevector.", "The phonons' mesh has 405 wavevectors, and a listed mode's share of the heat is that of all its equivalent wavevectors together. The modes nearest Γ also stand for the longer waves that the mesh misses, so their shares, and those of the lowest frequencies, depend on the mesh.", "Tunnelling between branches is in the conductivity, and is left out of the shares of the heat and of the medians.", "The heat capacity and the diffusivity too are the vibrations' alone.", "Wavevectors q are in the reciprocal axes of the conventional cell.", "The values leave out spin–orbit coupling.", "The remaining notes are on the crystal's structure and ground state.", "In our tests on five chlorides and bromides, the gap in r²SCAN with a U was up to 1.5 eV too narrow. We have tested no fluoride, whose gap may be several eV too narrow.", "r²SCAN+U can choose the wrong magnetic order, or give one to a crystal that really has none."], "caution": "Some of these results are doubtful; see the notes after them.", "structure": {"cell": {"a": 4.906, "c": 9.219}, "sites": [["Co", "2c", "1/3", "2/3", 0.25], ["Pt", "2b", 0, 0, 0], ["F", "12i", 0.0005, 0.325, 0.122]], "relaxed_in": "r²SCAN+U (U = 2.3 eV on Co)", "starting_structure": "a calculated one from the Alexandria database"}, "values": {"conductivity_W_per_m_K": 6.3, "conductivity_by_axis_W_per_m_K": {"a": 5.5, "b": 5.5, "c": 7.7}, "isotopically_pure_conductivity_W_per_m_K": 6.3, "conductivity_in_100_nm_grains_W_per_m_K": 4.5, "conductivity_by_axis_within_one_100_nm_grain_W_per_m_K": {"a": 3.9, "b": 3.9, "c": 5.8}, "frequency_below_which_heat_is_carried_in_100_nm_grains_cm-1": {"50%": 66, "90%": 177}, "percent_of_heat_by_the_lowest_three_branches_in_100_nm_grains": 60, "lattice_thermal_diffusivity_mm2_per_s": 2.2, "isochoric_heat_capacity_MJ_per_m3_K": 2.82, "heat_carriers": {"median_free_path_nm": 27, "median_speed_km_per_s": 2.2, "median_lifetime_ps": 11, "percent_of_heat_capacity_that_carries_half_the_heat": 1.6}, "frequency_below_which_heat_is_carried_cm-1": {"50%": 55, "90%": 155}, "percent_of_heat_by_frequency_cm-1": {"0 to 20": 5, "20 to 40": 28, "40 to 60": 20, "60 to 80": 22, "80 to 100": 9, "100 to 120": 3, "120 to 140": 2, "140 to 160": 2, "160 to 180": 3, "180 to 200": 2, "over 200": 5}, "percent_of_heat_by_branch": {"1": 26, "2": 19, "3": 24, "4": 7, "5": 6, "6": 4, "7 to 48": 14}, "modes_that_carry_the_most_heat": [{"branch": 3, "at": "q = (1/9, 0, 0)", "equivalent_wavevectors": 6, "frequency_cm-1": 31, "speed_km_per_s": 3.5, "lifetime_ps": 42, "percent_of_heat": 5.3}, {"branch": 1, "at": "q = (1/9, 0, 1/5)", "equivalent_wavevectors": 12, "frequency_cm-1": 22, "speed_km_per_s": 1.9, "lifetime_ps": 70, "percent_of_heat": 4.5}, {"branch": 1, "at": "q = (1/9, 0, 0)", "equivalent_wavevectors": 6, "frequency_cm-1": 17, "speed_km_per_s": 2.0, "lifetime_ps": 94, "percent_of_heat": 3.9}, {"branch": 3, "at": "q = (1/9, 0, 1/5)", "equivalent_wavevectors": 12, "frequency_cm-1": 46, "speed_km_per_s": 4.0, "lifetime_ps": 14, "percent_of_heat": 3.7}, {"branch": 2, "at": "q = (1/9, 0, 1/5)", "equivalent_wavevectors": 12, "frequency_cm-1": 26, "speed_km_per_s": 2.5, "lifetime_ps": 32, "percent_of_heat": 3.4}, {"branch": 3, "at": "q = (0, 0, 1/5)", "equivalent_wavevectors": 2, "frequency_cm-1": 29, "speed_km_per_s": 3.9, "lifetime_ps": 50, "percent_of_heat": 2.3}, {"branch": 1, "at": "q = (1/9, 0, 2/5)", "equivalent_wavevectors": 12, "frequency_cm-1": 36, "speed_km_per_s": 2.5, "lifetime_ps": 26, "percent_of_heat": 2.1}, {"branch": 2, "at": "q = (1/9, 0, 0)", "equivalent_wavevectors": 6, "frequency_cm-1": 23, "speed_km_per_s": 2.6, "lifetime_ps": 29, "percent_of_heat": 2.0}], "heat_capacity_weighted_anharmonic_linewidth_percent_of_frequency": 2.3, "cubic_forces_at_classical_thermal_displacements_percent_of_harmonic": 17, "four_phonon_percent_of_heat_carrying_phonons_scattering": 9, "tunnelling_percent_of_conductivity": 6}, "ground_state": {"method": "r²SCAN+U", "program": "dft", "energy_above_hull_meV_per_atom": 11, "magnetic_order": "ferromagnetic", "kind_of_order_is_decided_in_this_method": false}, "notes_on_the_results": {"notes": ["Those differ slightly, which adds to the error of any difference between the runs, and can by itself fail a check.", "The conductivity would be 10% higher without four-phonon scattering, and unchanged in the relaxation-time approximation.", "Our own correction for the longest sound waves, which phono3py's mesh samples poorly, gives 11% of the conductivity.", "The grains' walls are taken to scatter every phonon. The conductivity in grains includes 0.41 W/(m K) of tunnelling, which was calculated again with the walls' scattering added to the modes' widths. The values by axis within one grain include tunnelling.", "Tunnelling isn't calculated again for the mean values without four-phonon scattering and with one isotope of each element, but is held at 0.40 W/(m K).", "By the fitted force constants, the lowest optical mode at Γ is 84 cm⁻¹, moving the atoms mostly perpendicular to c, with 68% of its kinetic energy on Pt and 32% on F; and the lowest mode of the waves that double the cell, at A, is 48 cm⁻¹, moving the atoms mostly perpendicular to c, with 53% of its kinetic energy on Pt, 33% on F and 14% on Co. A mode can be low because its atoms are heavy, so these shares needn't show which atom is held most loosely.", "A separate calculation of its harmonic spectrum, by frozen waves, found no imaginary mode at its own wavevectors.", "The remaining notes are on the crystal's structure and ground state.", "The crystal lies 11 meV per atom above another structure of this formula, a measured one (COD 1536613) in space group R-3.", "The magnetic order is undecided, since the lowest states are too close to rank with confidence."]}, "run_times": {"this_property": ["Drawing of randomly displaced supercells: 2 s on 4 vCPUs (AMD EPYC).", "r²SCAN+U single point, 85 runs (spin-polarised): from 18 s (48 atoms, 6 k-points) to 8.4 min (80 atoms, 6 k-points) on 16 vCPUs, summing to 2.6 h.", "r²SCAN+U single point, 3 runs (spin-polarised): from 7.2 min (80 atoms, 4 k-points) to 46 min (64 atoms, 2×2×2 k-mesh) on 16 vCPUs (Intel Xeon), summing to 76 min.", "PBEsol+U single point, 5 runs (16 atoms, spin-polarised): from 6 s (32 k-points, light settings) to 13 s (256 k-points) on 4 vCPUs (Intel Xeon), summing to 48 s.", "PBEsol+U search for the lowest filling of the orbitals, 2 runs (16 atoms, 18 k-points, spin-polarised, light settings): 5 to 32 s each on 4 vCPUs (Intel Xeon).", "PBEsol+U relaxation (16 atoms, 75 k-points, spin-polarised, 5 steps): 14 s on 4 vCPUs (Intel Xeon).", "PBEsol+U single point with band energies (16 atoms, 256 k-points, bands at 54 k-points, spin-polarised): 10 s on 16 vCPUs (Intel Xeon).", "PBEsol+U single point with band energies (16 atoms, 256 k-points, bands at 16 k-points, spin-polarised): 24 s on 4 vCPUs (Intel Xeon).", "PBEsol+U DFPT permittivity and Born charges with their ground state (16 atoms, 75 k-points, 144-point k-mesh for the field's response in a reduced basis, spin-polarised): 3.0 min on 16 vCPUs (Intel Xeon).", "phono3py and FourPhonon, phonon Boltzmann transport with three-phonon scattering and randomly sampled four-phonon processes, after a fit of force constants to given forces (16 atoms, 405 three-phonon q-points): 2.4 min on 16 vCPUs (AMD EPYC).", "Together these used 63 vCPU-hours."]}}